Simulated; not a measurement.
{"formula": "Ta2Pd9Ag", "space_group": "P4/mmm", "property": "electric field gradients and quadrupole couplings", "method": {"name": "r²SCAN", "program": "our DFT code", "known_error": "In our tests on 74 crystals, 83 quadrupole couplings of various elements lay typically 10% from the measured ones, and within 25% four times in five, though small ones can be far off."}, "notes": ["The gradients are for atoms at rest. Vzz is the tensor's principal value of largest size. A coupling is the size of eQVzz/h, for the isotope's tabulated quadrupole moment Q (Stone, IAEA, INDC(NDS)-0833, 2021). A site's number counts its element's sites in the structure's order.", "Spin–orbit coupling is left out, which can move the gradients at and beside Ta. In our tests it moved some heavy elements' by next to nothing, and Bi's in Bi₂Se₃ by over half."], "caution": "Some of these results are doubtful; see the notes after them.", "values": {"sites": {"Ta": {"Vzz_1e21_V_per_m2": -1.12, "asymmetry": 0.0, "isotope": "181Ta", "quadrupole_coupling_size_MHz": 86.1, "highest_NQR_line_MHz": 18.4}, "Pd1": {"Vzz_1e21_V_per_m2": -1.25, "asymmetry": 0.0, "Vzz_axis": "along c", "isotope": "105Pd", "quadrupole_coupling_size_MHz": 19.9, "highest_NQR_line_MHz": 5.96}, "Pd2": {"Vzz_1e21_V_per_m2": -7.02, "asymmetry": 0.24, "Vzz_axis": "at right angles to c", "isotope": "105Pd", "quadrupole_coupling_size_MHz": 112, "highest_NQR_line_MHz": 33.3}, "Pd3": {"Vzz_1e21_V_per_m2": -8.82, "asymmetry": 0.0, "Vzz_axis": "along c", "isotope": "105Pd", "quadrupole_coupling_size_MHz": 141, "highest_NQR_line_MHz": 42.2}, "Pd4": {"Vzz_1e21_V_per_m2": -7.79, "asymmetry": 0.48, "Vzz_axis": "at right angles to c", "isotope": "105Pd", "quadrupole_coupling_size_MHz": 124, "highest_NQR_line_MHz": 35.8}, "Ag": {"Vzz_1e21_V_per_m2": 2.17, "asymmetry": 0.0}}}, "structure": {"cell": {"a": 3.94, "c": 11.838}, "sites": [["Ta", "2g", 0, 0, 0.3255], ["Pd", "1c", 0.5, 0.5, 0], ["Pd", "2e", 0, 0.5, 0.5], ["Pd", "2h", 0.5, 0.5, 0.3386], ["Pd", "4i", 0, 0.5, 0.1754], ["Ag", "1a", 0, 0, 0]], "relaxed_in": "r²SCAN", "starting_structure": "a calculated one from the Alexandria database"}, "ground_state": {"method": "r²SCAN", "program": "our DFT code", "energy_above_hull_meV_per_atom": 0, "magnetic_order": "none"}, "notes_on_the_results": {"notes": ["At Pd1, a coarser mesh of k-points changes the gradient by 8%.", "By Löwdin's projections, Pd2's d orbitals hold 9.27 electrons, and dxy + dx²−y² − (dxz + dyz)/2 − dz² is −0.06, with z along the axis of Vzz; Pd3's d orbitals hold 9.25 electrons, and dxy + dx²−y² − (dxz + dyz)/2 − dz² is −0.10, with z along the axis of Vzz; Pd4's d orbitals hold 9.26 electrons, and dxy + dx²−y² − (dxz + dyz)/2 − dz² is −0.08, with z along the axis of Vzz. These counts move charge from anions to cations, so they compare only between sites with like neighbours, and to about 0.03 electron. A positive imbalance makes Vzz more positive, but uneven p orbitals, which aren't counted, often outweigh it.", "The gradient at Pd1, Pd2, Pd3 and Pd4 is what is left of large parts that cancel. In our repeats of gradients over 0.3 × 10²¹ V/m² that passed our other checks, our DFT code's and VASP's sizes differed by over a quarter at 3 of 36 sites of Pd and 12 of 55 of Pt.", "At Ta and Ag, a coarser mesh of k-points may change the gradient by up to a quarter, or by 0.04 × 10²¹ V/m² where it is small."]}, "run_times": {"this_property": ["Our DFT code, r²SCAN single point with electric field gradients (12 atoms, 1,014 k-points): 16 s on 16 vCPUs (AMD EPYC).", "Our DFT code, r²SCAN single point with electric field gradients (12 atoms, 486 k-points): 32 s on 4 vCPUs (Intel Xeon).", "Our DFT code, r²SCAN single point (12 atoms, 486 k-points): 43 s on 4 vCPUs (Intel Xeon).", "Together these used 9.3 vCPU-minutes."]}}